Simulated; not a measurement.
{"formula": "WPt5Zn4", "space_group": "P4/mmm", "property": "optical response and colour of a metal", "method": {"name": "r²SCAN", "program": "dft", "known_error": "In our tests on 21 metals, its reflectance near 633 nm missed the measured one by 4 percentage points in the median, but by 19 to 28 in copper, TiN and AuAl₂, and in an earlier test by 38 in VN."}, "notes": ["The spectrum is that of independent particles, without local fields or spin–orbit coupling. The free electrons' damping isn't calculated, but taken as 0.1 eV. The transitions between bands are smeared by 0.1 eV, and their lifetimes, which would smooth peaks and dips, are left out.", "A reflectance is a flat surface's at normal incidence, and the colour is that of its mirror reflection in daylight. They and ε are means over polarisations. The film is free-standing and has that mean ε, and the sunlight is AM1.5G. The sphere is far smaller than the wavelength, and a value for a range is a mean over photon energy.", "The lowest plasmon is taken as the first energy at which ε₁ rises through zero with an ε₂ under 2, or under 5 if that zero is sharp."], "values": {"unscreened_plasma_energy_of_free_electrons_eV": 5.67, "least_unscreened_plasma_energy_over_polarisations_eV": 4.88, "polarisation_of_plasmon_and_onset": "across c", "lowest_plasmon_eV": null, "interband_onset_eV": null, "reflectance_percent": {"450 nm": 55, "550 nm": 62, "633 nm": 66, "650 nm": 66}, "permittivity_at_633_nm": {"ε1": -7.9, "ε2": 21}, "interband_ε2": {"0.5 eV": 69, "0.75 eV": 53, "1 eV": 45, "1.25 eV": 34, "1.5 eV": 23, "2 eV": 20, "3 eV": 11, "5 eV": 7.7}, "plasmonic_quality_−ε1/ε2_at_633_nm": 0.38, "colour_CIELAB": {"L*": 83, "a*": 0, "b*": 7, "C*": 7}, "sunlight_absorbed_by_an_opaque_piece_percent": 34, "daylight_through_a_10_nm_film_percent": 24, "width_of_hyperbolic_range_eV": 0.0, "absorption_of_a_small_sphere_in_water_um2_per_um3": {"400 to 700 nm": 17, "700 to 1350 nm": 4.4}, "mean_interband_ε2_from_800_to_2500_nm": 43}, "structure": {"cell": {"a": 2.807, "c": 18.274}, "sites": [["W", "1a", 0, 0, 0], ["Pt", "1d", 0.5, 0.5, 0.5], ["Pt", "2h", 0.5, 0.5, 0.1051], ["Pt", "2h", 0.5, 0.5, 0.3049], ["Zn", "2g", 0, 0, 0.2076], ["Zn", "2g", 0, 0, 0.4024]], "relaxed_in": "r²SCAN", "starting_structure": "a calculated one from the Alexandria database"}, "ground_state": {"method": "r²SCAN", "program": "dft", "energy_above_hull_meV_per_atom": 18, "magnetic_order": "none"}, "notes_on_the_results": {"notes": ["The free electrons' plasma energy is 5.67 eV (6.0 across c and 4.9 along c). The plasmon is given for light polarised across c, where the crystal conducts best. That polarisation's ε₁ first rises through zero at 1.51 eV, but with an ε₂ of 24 that is too damped to count as a plasmon. That polarisation has no plasmon up to 24 eV.", "For light polarised across c, the ε₂ of the transitions between bands is already over 1 at 0.3 eV, the lowest energy that is looked at, so no onset is given.", "At 633 nm, by axis, ε is −1.3 + 25i across c and −21 + 13i along c. Depending on the polarisation, it reflects 58% across c and 81% along c, a contrast of 23 points.", "The absorption of a small sphere of it in water has no strong, clear peak between 0.5 and 5 eV, but rises to 54 μm² per μm³ by 5 eV. The sphere's plasmon needs ε₁ near −3.5 and a small ε₂.", "From 3.50 eV to 4.38 eV, ε₁ is negative for one polarisation and positive for another, and that is the widest of several such stretches. But to count as hyperbolic it has to be larger in size than ε₂ in both, and no such range is 0.05 eV wide. Within that stretch it comes nearest at 3.68 eV, where ε is −1.9 + 12i across c and 0.84 + 8.8i along c."]}, "run_times": {"this_property": ["r²SCAN single point with independent-particle optics (10 atoms, 484 k-points, 242-point k-mesh for the optics, 154 bands, k·p interpolation between the k-points): 2.4 min on 4 vCPUs (Intel Xeon)."]}}